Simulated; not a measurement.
{"series": "Reduction of Mo(VI) with 1 × L, at a net charge of 0, to Mo(V), with a proton for each electron", "what_changes": "the ligand L", "about": "These values are gathered from the members' own records, and the series may have further members that aren't given here. A pair of members is compared in the methods that have both. The methods disagree on it if two put it in opposite orders, each by more than any stated margin, and it's otherwise too close to tell if one is within that margin. Signs are counted likewise. A percentage is null where the mean size is within the margin. Agreement between methods doesn't show that they're right.", "quantities": [{"quantity": "standard potential against the hydrogen electrode, in V, with 12 outer waters", "methods_and_checks": ["Single points in def2-TZVPD and SMD water, with any CCSD(T) in a local approximation (DLPNO) and near its basis limit, on B3LYP-D4's structures and vibrations of the lowest forms that a learned potential proposed, at 25 °C. Any CCSD(T) has ωB97M-V's outer waters. All methods share their arrangements, which scatter by about 6 kJ/mol a solute, so small differences between members may be chance. Against 76 potentials that were measured, or follow from measured constants, ωB97M-V's values with 12 outer waters were 0.20 V off on average (34% of their mean size), with a mean error of +0.12. The other methods' average misses were: PBE0-D3(BJ) 0.19, r²SCAN-D4 0.31, CCSD(T) 0.08 (on 12). Between like-charged cases that differ only in the ion or the ligand, the 104 changes were off by 35% of their measured mean size, and 96% of the 83 of 0.2 V or more had the right sign. Within one oxidation state, the 46 changes were off by 14% of their measured mean size, and 100% of the 35 of 0.2 V or more had the right sign. The check of ωB97M-V, whose marks were 0.3 V, 50% and 85%, was passed."], "members": [{"member": "chloride", "note": "[MoO₂Cl(OH)(H₂O)₂] + H⁺ + e⁻ ⇌ [MoOCl(OH)₂(H₂O)₂].", "ωB97M-V": 0.36, "PBE0-D3(BJ)": 0.21, "r²SCAN-D4": -0.13}, {"member": "fluoride", "note": "[MoO₂F(OH)(H₂O)₂] + H⁺ + e⁻ ⇌ [MoOF(OH)₂(H₂O)₂].", "ωB97M-V": 0.39, "PBE0-D3(BJ)": 0.26, "r²SCAN-D4": -0.11}], "agreement": {"margin": 0.05, "all methods": {"on_each_member's_sign": {"agree": 0, "disagree": 2}, "on_each_pair's_order": {"agree": 0, "disagree": 0, "too_close_to_tell": 1}}, "PBE0-D3(BJ) against ωB97M-V": {"on_each_member's_sign": {"agree": 2, "disagree": 0}, "on_each_pair's_order": {"agree": 0, "disagree": 0, "too_close_to_tell": 1}, "mean_difference": -0.14, "mean_absolute_difference_as_percent_of_the_mean_size": 37.3, "mean_absolute_difference_in_changes_between_members_as_percent_of_their_mean_size": null}, "r²SCAN-D4 against ωB97M-V": {"on_each_member's_sign": {"agree": 0, "disagree": 2}, "on_each_pair's_order": {"agree": 0, "disagree": 0, "too_close_to_tell": 1}, "mean_difference": -0.495, "mean_absolute_difference_as_percent_of_the_mean_size": 132.0, "mean_absolute_difference_in_changes_between_members_as_percent_of_their_mean_size": null}}}, {"quantity": "standard potential against the hydrogen electrode, in V, with no outer waters", "methods_and_checks": ["Single points in def2-TZVPD and SMD water, with any CCSD(T) in a local approximation (DLPNO) and near its basis limit, on B3LYP-D4's structures and vibrations of the lowest forms that a learned potential proposed, at 25 °C. Each species' form was chosen by ωB97M-V, allowing for outer waters, and so needn't be its lowest without them, or in another method. Against 76 potentials that were measured, or follow from measured constants, ωB97M-V's values with no outer waters were 0.47 V off on average (83% of their mean size), with a mean error of +0.43. The other methods' average misses were: PBE0-D3(BJ) 0.36, r²SCAN-D4 0.27, LC-ωPBE-D3(BJ) 0.44, CCSD(T) 0.29 (on 12). Between like-charged cases that differ only in the ion or the ligand, the 104 changes were off by 29% of their measured mean size, and 99% of the 83 of 0.2 V or more had the right sign. Within one oxidation state, the 46 changes were off by 18% of their measured mean size, and 100% of the 35 of 0.2 V or more had the right sign. The check of ωB97M-V, whose marks were 0.3 V, 50% and 85%, was missed."], "members": [{"member": "chloride", "note": "[MoO₂Cl(OH)(H₂O)₂] + H⁺ + e⁻ ⇌ [MoOCl(OH)₂(H₂O)₂].", "ωB97M-V": 0.42, "PBE0-D3(BJ)": 0.3, "r²SCAN-D4": -0.04, "LC-ωPBE-D3(BJ)": 0.51}, {"member": "fluoride", "note": "[MoO₂F(OH)(H₂O)₂] + H⁺ + e⁻ ⇌ [MoOF(OH)₂(H₂O)₂].", "ωB97M-V": 0.22, "PBE0-D3(BJ)": 0.09, "r²SCAN-D4": -0.27, "LC-ωPBE-D3(BJ)": 0.3}], "agreement": {"margin": 0.05, "all methods": {"on_each_member's_sign": {"agree": 0, "disagree": 1, "too_close_to_tell": 1}, "on_each_pair's_order": {"agree": 1, "disagree": 0}}, "PBE0-D3(BJ) against ωB97M-V": {"on_each_member's_sign": {"agree": 2, "disagree": 0}, "on_each_pair's_order": {"agree": 1, "disagree": 0}, "mean_difference": -0.125, "mean_absolute_difference_as_percent_of_the_mean_size": 39.1, "mean_absolute_difference_in_changes_between_members_as_percent_of_their_mean_size": 5.0}, "r²SCAN-D4 against ωB97M-V": {"on_each_member's_sign": {"agree": 0, "disagree": 1, "too_close_to_tell": 1}, "on_each_pair's_order": {"agree": 1, "disagree": 0}, "mean_difference": -0.475, "mean_absolute_difference_as_percent_of_the_mean_size": 148.4, "mean_absolute_difference_in_changes_between_members_as_percent_of_their_mean_size": 15.0}, "LC-ωPBE-D3(BJ) against ωB97M-V": {"on_each_member's_sign": {"agree": 2, "disagree": 0}, "on_each_pair's_order": {"agree": 1, "disagree": 0}, "mean_difference": 0.085, "mean_absolute_difference_as_percent_of_the_mean_size": 26.6, "mean_absolute_difference_in_changes_between_members_as_percent_of_their_mean_size": 5.0}}}]}